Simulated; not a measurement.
{"material": "amorphous SiO₂/largely crystalline HfO₂ with an oxide layer of 75% Tc and 25% B", "family": "dipole layers between amorphous silica and largely crystalline hafnia", "design": {"dopant": "B", "codopant": "Tc", "share": 75}, "added_cations_1e14_per_cm2": {"B": 1.81, "Tc": 5.44}, "method": "Learned potentials made this structure. NEP89 quenched the two films, and PET-MAD relaxed them, and then, with every mass set to 25 u, melted the middle of the stack at 5000 K, held it at 3200 K for 4.5 ps, cooled it to 1400 K in 9 ps and then to 100 K, and relaxed it. r²SCAN at 500 eV (PAW, Γ point, dipole correction) then relaxed it for up to 12 steps, towards 0.12 eV/Å. Atoms tagged 0 stayed where the potentials put them, and those tagged 2 moved as one body. The undoped stacks' and crystalline oxides' values were calculated beforehand in the DFT code, with the same PAW files. A threshold shift is the vacuum step of a blank, which is the same stack with a layer of HfO₂, less this stack's. In trials with Tc alone, no chain of bonds joined the silica to the hafnia in 8 of 11 cells. The shift of such a cell is that of two separate faces with the oxide between them, and not of a bonded gate stack.", "check_against_measurements": "This method missed its check: for six elements, differences between mean shifts were 0.32 V off, where 0.25 was allowed and predicting no change gives 0.44. That supports a large change's direction, and not its size. The other quantities are unchecked. No measured shift was compared for B. No measured shift was compared for Tc.", "limits": "There is no silicon channel, gate metal or fixed charge, and the layer was put at the interface by hand. The potentials have no explicit long-range electrostatics. PET-MAD's energies favour large dipoles more than r²SCAN's do, so it probably exaggerates differences between layers. The slab's free faces can set its gap. The melt's height is fixed by an assumed volume for each oxide, which the added thickness mostly repeats.", "note": "This is one small glass. Its step scatters from glass to glass by 0.6 to 1.2 V, depending on the layer, so only the mean of many is a prediction. A state's shares are as the DFT code divides it among the atoms, and another division would give other shares.", "zero_of_the_shifts": "The blank only adds HfO₂ to HfO₂, which should shift nothing, yet its vacuum step lies 0.26 ± 0.05 V from that of the stack with no layer, for an unknown cause. So the zero of these shifts is unsure by about that much, and those from the blank were mostly more negative than the measured ones.", "r2SCAN": {"vacuum_step_hafnia_less_silica_eV": -1.335, "slab_gap_eV": 1.443, "highest_filled_state_shares": {"Si": 0.0, "O": 0.95, "Hf": 0.05, "Tc": 0.0, "B": 0.0}, "lowest_empty_state_shares": {"Si": 0.0, "O": 0.49, "Hf": 0.03, "Tc": 0.48, "B": 0.0}, "threshold_shift_V": -0.531, "largest_force_left_eV_per_angstrom": 0.669, "dopants": {"B": {"effective_coordination_number": 2.43, "oxygen_bond_angstrom": 1.313, "share_of_its_oxygens_on_Si": 0.0, "share_of_its_oxygens_on_Hf": 0.8}, "Tc": {"effective_coordination_number": 3.96, "oxygen_bond_angstrom": 1.722, "share_of_its_oxygens_on_Si": 0.0, "share_of_its_oxygens_on_Hf": 0.48}}, "Si_O_Si_bridges": 47, "oxygens_on_one_Si": 2, "O_O_bonds": 0}, "structure_from_the_learned_potentials": {"cell_angstrom": [10.5, 10.5, 32.0], "elements": "Si O O O O Si O Si O O O O O O O O Si O O O O Si Si O Si Si Si Si O O O O O O O O O Si O O O Si Si O O O Si O Si Si Si Si O O Si O O O O O O O Si Si O O Si Si O Si O O O O O O O Hf O O O O O O Hf Hf Hf Hf Hf Hf Hf O O Hf Hf Hf Hf Hf Hf Hf Hf Hf Hf O O O O O Hf O O O Hf O O Hf O O O O O O O O O O O O O Hf O O Hf O O O O O Hf O O O O O Tc O O O O O B O O O O B Tc O O Tc Tc O O O O O O Tc O O O Tc O O O O", "tags": "00000110011001011111111110001000100000011011111001110100100101001111111022111212111212111222212111111221221221112122111222122212221122221112211211111111111111111111111111111111", "positions_angstrom": [[9.438, 1.567, 7.626], [3.667, 6.087, 7.786], [10.252, 8.343, 6.006], [7.912, 2.169, 7.779], [0.241, 3.894, 8.907], [0.664, 8.176, 12.262], [5.774, 1.429, 13.687], [0.986, 3.529, 7.534], [6.335, 0.138, 7.541], [6.716, 3.729, 10.471], [4.133, 10.368, 12.246], [3.45, 8.221, 9.309], [4.907, 9.695, 5.649], [1.438, 2.036, 11.152], [9.073, 8.654, 8.505], [1.176, 3.929, 12.998], [1.509, 5.43, 12.439], [7.042, 1.299, 11.434], [1.096, 5.409, 10.842], [4.736, 4.278, 17.92], [2.254, 8.512, 11.939], [6.257, 7.048, 11.019], [7.255, 1.697, 12.997], [3.0, 5.793, 12.954], [10.245, 5.002, 10.002], [6.342, 1.71, 7.896], [2.511, 9.424, 8.719], [1.383, 8.343, 6.209], [10.469, 9.288, 13.262], [2.467, 2.821, 7.656], [5.47, 8.047, 7.589], [5.261, 2.635, 7.08], [7.584, 3.331, 12.942], [9.355, 0.16, 6.846], [1.267, 4.969, 6.86], [10.402, 2.577, 6.77], [9.43, 6.233, 9.246], [3.481, 10.419, 6.061], [10.253, 1.352, 9.02], [1.733, 10.318, 9.808], [6.876, 5.818, 11.937], [2.72, 5.62, 6.539], [4.38, 1.378, 12.787], [9.152, 4.471, 11.114], [5.625, 1.666, 9.311], [5.126, 7.974, 11.762], [1.544, 2.369, 12.765], [7.583, 8.795, 6.26], [6.082, 9.27, 6.725], [6.001, 2.303, 10.689], [3.829, 8.781, 12.411], [9.088, 7.726, 9.826], [2.229, 6.995, 5.775], [9.99, 0.363, 11.33], [9.071, 9.065, 6.916], [2.196, 9.582, 5.49], [0.468, 1.423, 13.531], [1.453, 8.596, 7.815], [3.56, 4.339, 5.873], [7.611, 7.836, 10.529], [3.37, 10.364, 7.701], [10.27, 8.108, 10.89], [4.518, 7.212, 8.598], [3.714, 2.834, 6.559], [8.463, 0.744, 13.528], [0.612, 6.713, 13.006], [9.939, 0.307, 12.956], [7.618, 4.38, 11.656], [2.998, 1.962, 13.404], [0.619, 0.904, 10.298], [3.841, 8.388, 13.974], [3.457, 1.497, 5.63], [0.234, 9.749, 24.483], [3.738, 1.975, 24.691], [8.598, 3.151, 22.891], [9.091, 0.501, 22.612], [5.467, 0.518, 22.668], [7.237, 0.503, 26.072], [5.985, 2.188, 16.399], [7.232, 9.749, 24.485], [7.148, 8.911, 20.788], [2.154, 5.915, 18.335], [1.645, 6.07, 22.644], [5.484, 6.91, 26.503], [1.938, 2.494, 20.97], [3.736, 0.501, 26.07], [9.18, 1.962, 21.277], [7.288, 10.01, 22.384], [3.533, 8.429, 18.148], [1.985, 8.34, 24.968], [8.985, 3.093, 24.987], [8.983, 4.467, 26.457], [1.986, 1.653, 26.507], [5.657, 7.629, 20.793], [5.485, 8.34, 24.967], [0.109, 9.595, 22.356], [3.818, 9.796, 22.261], [3.719, 5.195, 19.486], [3.501, 6.635, 14.736], [3.213, 4.941, 22.516], [5.367, 2.049, 21.36], [7.234, 5.759, 26.082], [3.734, 5.76, 26.081], [4.624, 6.949, 18.938], [8.984, 6.909, 26.503], [5.483, 9.714, 26.434], [0.582, 0.93, 21.222], [1.983, 4.467, 26.456], [5.486, 3.092, 24.988], [7.516, 3.67, 18.083], [4.2, 8.994, 20.402], [2.192, 3.199, 22.822], [0.234, 5.759, 26.08], [1.688, 8.682, 18.834], [3.733, 4.5, 24.502], [0.236, 0.503, 26.071], [4.261, 6.081, 21.247], [0.302, 8.253, 20.753], [0.191, 4.324, 17.252], [0.234, 4.501, 24.501], [5.484, 4.468, 26.456], [7.235, 4.502, 24.501], [7.21, 3.895, 20.873], [0.235, 1.978, 24.692], [8.988, 9.712, 26.436], [1.984, 6.909, 26.501], [5.394, 8.471, 22.737], [3.735, 7.223, 24.686], [0.234, 7.223, 24.684], [8.985, 8.338, 24.968], [7.26, 1.272, 21.095], [8.922, 5.586, 22.256], [1.987, 3.092, 24.987], [8.986, 1.652, 26.509], [7.234, 7.222, 24.685], [7.237, 1.977, 24.693], [7.21, 10.176, 18.385], [7.662, 6.698, 16.904], [0.263, 5.526, 21.325], [5.488, 1.652, 26.51], [1.986, 9.714, 26.436], [2.02, 9.023, 22.796], [8.97, 8.553, 22.879], [3.73, 9.748, 24.483], [8.831, 0.011, 18.176], [2.145, 2.218, 18.865], [5.665, 3.404, 22.848], [4.011, 3.53, 20.725], [3.647, 10.494, 17.695], [9.857, 9.148, 18.774], [8.375, 6.254, 19.612], [5.41, 6.205, 15.236], [0.075, 6.956, 16.632], [9.235, 1.428, 19.118], [3.126, 2.372, 16.28], [0.524, 8.66, 19.487], [1.118, 5.678, 16.911], [1.082, 0.65, 16.793], [6.424, 6.02, 22.452], [2.498, 1.301, 17.402], [6.499, 7.454, 15.955], [2.04, 5.255, 15.478], [8.997, 0.292, 16.538], [7.144, 6.446, 19.712], [4.653, 2.41, 11.561], [3.435, 1.093, 21.322], [10.47, 3.529, 21.055], [7.406, 4.615, 22.423], [9.623, 6.024, 19.582], [5.564, 1.936, 19.152], [7.276, 8.328, 14.757], [5.988, 3.012, 17.854], [2.99, 7.558, 16.465], [5.459, 6.499, 9.704], [5.531, 8.519, 16.912], [1.995, 4.736, 20.527]]}, "structure_after_r2SCAN": {"cell_angstrom": [10.5, 10.5, 32.0], "elements": "Si O O O O Si O Si O O O O O O O O Si O O O O Si Si O Si Si Si Si O O O O O O O O O Si O O O Si Si O O O Si O Si Si Si Si O O Si O O O O O O O Si Si O O Si Si O Si O O O O O O O Hf O O O O O O Hf Hf Hf Hf Hf Hf Hf O O Hf Hf Hf Hf Hf Hf Hf Hf Hf Hf O O O O O Hf O O O Hf O O Hf O O O O O O O O O O O O O Hf O O Hf O O O O O Hf O O O O O Tc O O O O O B O O O O B Tc O O Tc Tc O O O O O O Tc O O O Tc O O O O", "tags": "00000110011001011111111110001000100000011011111001110100100101001111111022111212111212111222212111111221221221112122111222122212221122221112211211111111111111111111111111111111", "positions_angstrom": [[9.438, 1.567, 7.626], [3.667, 6.087, 7.786], [10.252, 8.343, 6.006], [7.912, 2.169, 7.779], [0.241, 3.894, 8.907], [0.67, 8.123, 12.294], [5.771, 1.518, 13.761], [0.986, 3.529, 7.534], [6.335, 0.138, 7.541], [6.58, 3.673, 10.567], [4.133, 10.232, 12.66], [3.45, 8.221, 9.309], [4.907, 9.695, 5.649], [1.426, 2.0, 11.169], [9.073, 8.654, 8.505], [1.066, 3.879, 12.993], [1.454, 5.356, 12.396], [7.003, 1.258, 11.487], [1.039, 5.373, 10.82], [5.61, 2.52, 17.946], [2.275, 8.465, 12.062], [6.268, 7.049, 11.03], [7.251, 1.69, 13.035], [2.993, 5.62, 12.791], [10.198, 4.979, 9.98], [6.342, 1.71, 7.896], [2.511, 9.424, 8.719], [1.383, 8.343, 6.209], [10.438, 9.236, 13.262], [2.467, 2.821, 7.656], [5.47, 8.047, 7.589], [5.261, 2.635, 7.08], [7.615, 3.313, 12.956], [9.355, 0.16, 6.846], [1.267, 4.969, 6.86], [10.402, 2.577, 6.77], [9.43, 6.233, 9.246], [3.481, 10.419, 6.061], [10.253, 1.352, 9.02], [1.725, 10.294, 9.823], [6.878, 5.799, 11.928], [2.72, 5.62, 6.539], [4.349, 1.313, 12.92], [9.081, 4.408, 11.041], [5.629, 1.632, 9.309], [5.147, 7.946, 11.827], [1.512, 2.328, 12.778], [7.583, 8.795, 6.26], [6.082, 9.27, 6.725], [5.93, 2.209, 10.725], [3.841, 8.636, 12.602], [9.105, 7.726, 9.83], [2.229, 6.995, 5.775], [9.97, 0.338, 11.33], [9.071, 9.065, 6.916], [2.196, 9.582, 5.49], [0.46, 1.353, 13.536], [1.453, 8.596, 7.815], [3.56, 4.339, 5.873], [7.629, 7.832, 10.548], [3.37, 10.364, 7.701], [10.297, 8.078, 10.9], [4.518, 7.212, 8.598], [3.714, 2.834, 6.559], [8.452, 0.713, 13.542], [0.61, 6.643, 13.01], [9.919, 0.257, 12.955], [7.576, 4.34, 11.655], [2.964, 1.98, 13.456], [0.604, 0.88, 10.302], [3.89, 7.981, 14.086], [3.457, 1.497, 5.63], [0.899, 7.967, 24.474], [4.403, 0.193, 24.682], [9.196, 1.39, 22.874], [9.775, -1.247, 22.635], [6.138, -1.249, 22.644], [7.902, -1.279, 26.063], [6.81, 0.401, 16.415], [7.898, 7.966, 24.476], [7.846, 7.12, 20.81], [2.991, 3.819, 17.903], [2.452, 4.219, 22.657], [6.15, 5.128, 26.494], [2.622, 0.732, 20.936], [4.401, -1.281, 26.062], [9.872, 0.196, 21.297], [7.974, 8.246, 22.383], [4.27, 6.848, 18.27], [2.65, 6.558, 24.959], [9.651, 1.311, 24.978], [9.649, 2.685, 26.448], [2.652, -0.129, 26.498], [6.341, 5.868, 20.747], [6.151, 6.558, 24.958], [0.78, 7.843, 22.366], [4.499, 8.041, 22.259], [4.399, 3.446, 19.388], [3.864, 6.08, 14.556], [4.057, 3.099, 22.485], [6.052, 0.29, 21.336], [7.9, 3.977, 26.073], [4.4, 3.978, 26.073], [5.277, 5.226, 18.846], [9.65, 5.126, 26.494], [6.149, 7.932, 26.426], [1.274, -0.838, 21.215], [2.648, 2.685, 26.447], [6.152, 1.309, 24.979], [8.356, 1.845, 18.133], [4.952, 7.298, 20.37], [2.917, 1.434, 22.773], [0.9, 3.977, 26.072], [2.488, 6.556, 19.07], [4.398, 2.717, 24.494], [0.901, -1.279, 26.062], [4.957, 4.311, 21.141], [0.837, 6.46, 20.789], [1.134, 2.432, 16.361], [0.899, 2.719, 24.492], [6.15, 2.686, 26.447], [7.901, 2.719, 24.492], [7.768, 2.193, 20.882], [0.901, 0.196, 24.683], [9.653, 7.93, 26.427], [2.649, 5.127, 26.492], [6.046, 6.679, 22.708], [4.401, 5.441, 24.677], [0.899, 5.44, 24.675], [9.651, 6.556, 24.959], [7.958, -0.488, 21.1], [9.527, 3.867, 22.224], [2.652, 1.31, 24.979], [9.651, -0.13, 26.5], [7.9, 5.44, 24.676], [7.902, 0.195, 24.684], [8.142, 8.266, 18.493], [8.21, 5.499, 16.35], [1.032, 3.745, 21.374], [6.153, -0.13, 26.501], [2.652, 7.932, 26.427], [2.695, 7.26, 22.76], [9.638, 6.804, 22.884], [4.396, 7.966, 24.474], [9.692, -1.722, 18.179], [2.603, 0.679, 18.77], [6.219, 1.623, 22.844], [4.66, 1.762, 20.651], [4.159, 8.972, 17.988], [10.865, 7.503, 18.67], [9.075, 4.461, 19.623], [5.843, 5.614, 14.734], [0.743, 5.11, 16.703], [9.988, -0.297, 19.142], [3.919, 0.696, 16.266], [1.268, 6.786, 19.555], [1.897, 3.918, 16.529], [1.782, -0.982, 16.626], [6.929, 4.157, 22.588], [3.102, -0.271, 17.372], [7.02, 6.529, 15.742], [2.882, 4.208, 15.12], [9.729, -1.377, 16.548], [7.84, 4.687, 19.658], [4.56, 2.168, 11.554], [4.107, -0.674, 21.266], [11.18, 1.768, 21.18], [8.079, 2.894, 22.43], [10.312, 4.186, 19.631], [6.34, 0.144, 19.142], [7.725, 7.745, 14.822], [6.814, 1.227, 17.869], [3.57, 6.406, 16.481], [5.461, 6.517, 9.717], [6.125, 7.252, 17.048], [2.644, 3.053, 20.383]]}, "run_times": ["melt and quench of 2 cells with the learned potential PET-MAD, 64 runs (176 atoms): 3,810 to 7,221 s each on 4 vCPUs (AMD EPYC).", "r²SCAN relaxation, 127 runs (176 atoms): 197 to 989 s each on 16 vCPUs (AMD EPYC, Intel Xeon).", "HSE06 single point, 3 runs (176 atoms): 1,290 to 1,454 s each on 16 vCPUs (AMD EPYC, Intel Xeon)."]}